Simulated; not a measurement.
{"material": "amorphous SiO₂/largely crystalline HfO₂ with an oxide layer of 50% Pm and 50% Zr, at 3.6×10¹⁴ cations/cm²", "family": "thinner and thicker dipole layers between amorphous silica and largely crystalline hafnia", "design": {"dopant": "Pm", "codopant": "Zr", "share": 50, "cations": 4}, "added_cations_1e14_per_cm2": {"Pm": 1.81, "Zr": 1.81}, "method": "Learned potentials made this structure. NEP89 quenched the two films, and PET-MAD relaxed them, and then, with every mass set to 25 u, melted the middle of the stack at 5000 K, held it at 3200 K for 4.5 ps, cooled it to 1400 K in 9 ps and then to 100 K, and relaxed it. r²SCAN in our DFT code at 500 eV (PAW, Γ point, dipole correction) then relaxed it for up to 12 steps, towards 0.12 eV/Å. Atoms tagged 0 stayed where the potentials put them, and those tagged 2 moved as one body. The undoped stacks' and crystalline oxides' values were calculated beforehand in our DFT code, with the same PAW files. A threshold shift is the vacuum step of a blank, which is the same stack with a layer of HfO₂, less this stack's. The learned potential is poor for open 4f shells, so it melted La in place of Pm, and only the DFT relaxation tells the two apart. There Pm is trivalent, with its 4f electrons held in the core, so their levels are left out of the gap. The blank's layer has as many cations as this one. What HSE06 adds to the blank is taken from a blank with eight. No cell was tested for whether bonds still join the silica to the hafnia.", "check_against_measurements": "At this dose the method failed its check. With La, Al and Y, mean shifts from the blank were 0.165 V off, where predicting no shift gives 0.166, though the three came out in the measured order. From the stack with no layer, which wasn't the check's zero, they were 0.05 V off. The measured values were interpolated or scaled from other doses, and the other elements and quantities are unchecked at this one. No measured shift was compared for Pm. No measured shift was compared for Zr.", "limits": "There is no silicon channel, gate metal or fixed charge, and the layer was put at the interface by hand. The potentials have no explicit long-range electrostatics. PET-MAD's energies favour large dipoles more than r²SCAN's do, so it probably exaggerates differences between layers. The slab's free faces can set its gap. The melt's height is fixed by an assumed volume for each oxide, which the added thickness mostly repeats.", "note": "This is one small glass. Its step scatters from glass to glass by 0.6 to 1.2 V, depending on the layer, so only the mean of many is a prediction. A state's shares are as our DFT code divides it among the atoms, and another division would give other shares.", "caution": "Some of these results are doubtful; see the notes after them.", "zero_of_the_shifts": "The blank only adds HfO₂ to HfO₂, which should shift nothing, yet its vacuum step lies 0.21 ± 0.05 V from that of the stack with no layer, for an unknown cause. So the zero of these shifts is unsure by about that much, and those from the blank were mostly more negative than the measured ones.", "threshold_shift_of_all_cells_V": {"mean": -0.258, "standard_error": 0.069, "cells": 127, "mean_from_the_stack_with_no_layer": -0.045}, "r2SCAN": {"vacuum_step_hafnia_less_silica_eV": 0.022, "slab_gap_eV": 4.037, "highest_filled_state_shares": {"O": 0.95, "Si": 0.0, "Hf": 0.05, "Zr": 0.0, "Pm": 0.0}, "lowest_empty_state_shares": {"O": 0.61, "Si": 0.18, "Hf": 0.15, "Zr": 0.01, "Pm": 0.06}, "threshold_shift_V": -1.351, "largest_force_left_eV_per_angstrom": 0.078, "dopants": {"Pm": {"effective_coordination_number": 5.41, "oxygen_bond_angstrom": 2.343, "share_of_its_oxygens_on_Si": 0.09, "share_of_its_oxygens_on_Hf": 1.0}, "Zr": {"effective_coordination_number": 5.1, "oxygen_bond_angstrom": 2.071, "share_of_its_oxygens_on_Si": 0.09, "share_of_its_oxygens_on_Hf": 0.91}}, "Si_O_Si_bridges": 46, "oxygens_on_one_Si": 4, "O_O_bonds": 0}, "structure_from_the_learned_potentials": {"cell_angstrom": [10.5, 10.5, 28.0], "elements": "O Si O O Si O O O Si O O O Si Si O O Si O O Si Si Si O O O O O O O Si Si O O Si O Si Si O Si O O O O O O O Si O O Si O Si O Si O Si O O O Si O O O Si O O Si Si O O O O O O Hf O O Hf O Hf O Hf O O Hf O O O O O O Hf O O Hf Hf O O Hf O Hf O O O O O O Hf Hf Hf O Hf O Hf Hf O Hf O O O O Hf O O O Hf Hf O O Hf O O O Hf O O Hf O O O Hf O O O Zr O Pm O O O O O O Pm Zr", "tags": "11101001111001111000000001101101110011010000100011111010011010010000101122212222121121212211212111112211211111222112112211221221122212111222122111111111111", "positions_angstrom": [[0.671, 8.727, 12.559], [1.077, 1.015, 14.78], [5.91, 6.073, 9.264], [5.727, 4.44, 7.425], [2.129, 9.082, 13.177], [9.86, 3.636, 6.026], [4.069, 10.345, 7.764], [7.319, 7.763, 10.397], [0.829, 2.289, 12.052], [6.74, 3.758, 9.719], [5.799, 7.568, 12.614], [3.89, 1.062, 5.422], [5.192, 7.603, 6.21], [6.094, 0.931, 10.962], [0.751, 4.963, 10.042], [3.168, 5.892, 9.388], [1.572, 6.196, 9.393], [2.062, 2.992, 5.774], [9.553, 6.292, 6.184], [6.739, 4.906, 8.583], [4.602, 10.347, 6.219], [10.162, 10.208, 6.651], [0.714, 2.523, 7.962], [4.682, 3.587, 5.337], [3.867, 2.398, 7.68], [8.547, 9.613, 17.43], [2.434, 2.162, 12.127], [0.279, 1.008, 5.854], [8.858, 2.259, 9.093], [8.403, 8.542, 9.495], [3.622, 2.554, 6.06], [1.278, 7.54, 10.262], [4.854, 1.455, 11.872], [5.961, 8.267, 11.155], [6.201, 0.14, 6.386], [4.479, 6.776, 9.053], [0.079, 7.919, 11.31], [0.347, 1.69, 10.576], [4.22, 1.172, 8.706], [3.151, 1.009, 9.909], [7.399, 4.626, 5.449], [4.439, 8.884, 5.512], [8.222, 4.952, 7.896], [5.248, 6.187, 5.415], [5.683, 1.201, 9.401], [1.017, 6.368, 7.891], [5.783, 4.693, 5.833], [9.318, 7.638, 8.519], [9.979, 6.44, 11.774], [10.24, 4.895, 11.313], [2.907, 10.018, 12.084], [3.34, 0.976, 11.526], [0.349, 1.481, 13.403], [8.778, 4.847, 6.35], [6.235, 9.868, 11.287], [7.301, 9.563, 6.889], [8.658, 9.953, 6.11], [0.452, 3.844, 12.326], [2.778, 7.732, 13.735], [10.303, 7.266, 7.275], [7.43, 1.806, 11.271], [10.142, 0.188, 8.206], [4.367, 7.405, 7.58], [8.02, 2.959, 10.278], [7.586, 9.566, 8.492], [0.325, 8.695, 6.621], [10.347, 1.604, 8.973], [0.586, 2.57, 6.346], [0.155, 1.075, 16.098], [6.732, 8.081, 6.487], [9.513, 8.952, 10.631], [4.656, 7.941, 10.211], [8.82, 9.479, 20.648], [5.321, 6.756, 20.847], [1.822, 8.23, 22.233], [8.844, 4.144, 11.012], [3.563, 1.834, 22.657], [0.067, 0.394, 21.127], [5.314, 4.226, 20.651], [0.068, 5.642, 21.134], [7.658, 7.738, 14.948], [5.323, 8.229, 22.238], [2.177, 7.4, 16.73], [2.474, 1.783, 15.325], [7.069, 0.392, 21.134], [5.273, 3.179, 14.668], [7.066, 1.832, 22.662], [5.189, 3.913, 17.211], [0.071, 9.525, 22.6], [1.819, 6.755, 20.845], [7.362, 2.828, 18.169], [8.809, 4.563, 18.415], [1.817, 1.506, 20.841], [5.028, 6.5, 15.247], [8.815, 2.978, 22.238], [8.766, 8.124, 18.637], [8.661, 4.262, 16.435], [6.764, 0.567, 18.901], [5.36, 9.482, 18.562], [3.884, 8.152, 18.88], [1.815, 2.978, 22.234], [7.074, 9.525, 22.61], [0.198, 8.139, 18.909], [0.1, 3.067, 18.119], [3.57, 7.086, 22.657], [4.926, 1.434, 16.716], [4.04, 0.568, 19.058], [2.005, 8.507, 18.335], [8.545, 1.022, 17.714], [3.866, 0.008, 15.782], [0.067, 1.831, 22.658], [3.568, 5.642, 21.132], [8.82, 6.756, 20.846], [8.711, 6.092, 15.384], [3.631, 3.424, 15.867], [8.818, 1.509, 20.845], [1.748, 4.452, 18.509], [8.787, 6.557, 17.36], [3.573, 9.528, 22.609], [0.072, 7.083, 22.661], [2.887, 2.715, 18.079], [5.229, 2.226, 18.589], [5.326, 9.476, 20.652], [5.319, 1.505, 20.848], [7.138, 5.436, 19.062], [8.822, 8.229, 22.235], [7.068, 5.641, 21.135], [0.061, 5.451, 19.047], [4.768, 9.928, 14.196], [3.568, 0.392, 21.131], [7.058, 4.274, 22.612], [1.825, 9.477, 20.648], [3.397, 5.47, 19.038], [5.315, 2.98, 22.237], [6.706, 8.064, 18.786], [10.417, 0.551, 18.922], [1.255, 1.416, 17.804], [8.809, 4.228, 20.654], [7.072, 7.082, 22.663], [1.815, 4.227, 20.651], [5.788, 8.203, 14.642], [0.06, 4.274, 22.608], [3.564, 4.277, 22.609], [3.196, 4.714, 14.302], [2.037, 6.29, 15.104], [7.849, 1.497, 15.937], [5.231, 6.291, 17.937], [2.311, 10.183, 17.244], [7.312, 4.839, 14.464], [2.194, 4.738, 16.564], [1.847, 10.068, 14.496], [5.077, 9.053, 16.567], [0.098, 6.172, 14.792], [5.3, 5.052, 13.368], [6.939, 3.221, 15.931]]}, "structure_after_r2SCAN": {"cell_angstrom": [10.5, 10.5, 28.0], "elements": "O Si O O Si O O O Si O O O Si Si O O Si O O Si Si Si O O O O O O O Si Si O O Si O Si Si O Si O O O O O O O Si O O Si O Si O Si O Si O O O Si O O O Si O O Si Si O O O O O O Hf O O Hf O Hf O Hf O O Hf O O O O O O Hf O O Hf Hf O O Hf O Hf O O O O O O Hf Hf Hf O Hf O Hf Hf O Hf O O O O Hf O O O Hf Hf O O Hf O O O Hf O O Hf O O O Hf O O O Zr O Pm O O O O O O Pm Zr", "tags": "11101001111001111000000001101101110011010000100011111010011010010000101122212222121121212211212111112211211111222112112211221221122212111222122111111111111", "positions_angstrom": [[0.65, 8.754, 12.536], [1.139, 1.061, 14.702], [5.89, 6.046, 9.282], [5.727, 4.44, 7.425], [2.138, 9.121, 13.083], [9.86, 3.636, 6.026], [4.069, 10.345, 7.764], [7.319, 7.736, 10.343], [0.83, 2.32, 12.021], [6.739, 3.743, 9.693], [5.822, 7.579, 12.529], [3.89, 1.062, 5.422], [5.192, 7.603, 6.21], [6.1, 0.936, 10.94], [0.751, 4.976, 10.036], [3.161, 5.91, 9.385], [1.566, 6.214, 9.399], [2.062, 2.992, 5.774], [9.553, 6.292, 6.184], [6.739, 4.906, 8.583], [4.602, 10.347, 6.219], [10.162, 10.208, 6.651], [0.714, 2.523, 7.962], [4.682, 3.587, 5.337], [3.867, 2.398, 7.68], [8.712, 9.701, 17.132], [2.437, 2.219, 12.069], [0.279, 1.008, 5.854], [8.85, 2.247, 9.065], [8.406, 8.547, 9.486], [3.622, 2.554, 6.06], [1.26, 7.56, 10.251], [4.841, 1.441, 11.815], [5.977, 8.288, 11.094], [6.201, 0.14, 6.386], [4.479, 6.776, 9.053], [0.058, 7.943, 11.296], [0.337, 1.701, 10.558], [4.22, 1.172, 8.706], [3.118, 1.063, 9.861], [7.399, 4.626, 5.449], [4.439, 8.884, 5.512], [8.222, 4.952, 7.896], [5.248, 6.187, 5.415], [5.688, 1.199, 9.376], [1.017, 6.368, 7.891], [5.783, 4.693, 5.833], [9.318, 7.638, 8.519], [9.926, 6.466, 11.714], [10.223, 4.918, 11.293], [2.846, 10.054, 11.952], [3.319, 1.015, 11.474], [0.358, 1.494, 13.345], [8.778, 4.847, 6.35], [6.293, 9.874, 11.23], [7.301, 9.563, 6.889], [8.658, 9.953, 6.11], [0.434, 3.869, 12.304], [2.853, 7.78, 13.547], [10.303, 7.266, 7.275], [7.432, 1.811, 11.252], [10.142, 0.188, 8.206], [4.367, 7.405, 7.58], [8.021, 2.954, 10.255], [7.586, 9.566, 8.492], [0.325, 8.695, 6.621], [10.347, 1.604, 8.973], [0.586, 2.57, 6.346], [0.242, 1.135, 16.029], [6.732, 8.081, 6.487], [9.495, 8.984, 10.616], [4.666, 7.979, 10.158], [8.98, 9.569, 20.348], [5.481, 6.847, 20.547], [1.982, 8.321, 21.933], [8.846, 4.151, 10.957], [3.723, 1.925, 22.357], [0.228, 0.484, 20.827], [5.474, 4.317, 20.35], [0.228, 5.733, 20.834], [7.819, 7.877, 14.67], [5.483, 8.32, 21.937], [2.248, 7.439, 16.504], [2.537, 1.864, 15.157], [7.229, 0.483, 20.834], [5.429, 3.286, 14.397], [7.227, 1.922, 22.362], [5.37, 4.042, 16.935], [0.231, 9.616, 22.3], [1.979, 6.846, 20.545], [7.55, 2.891, 17.822], [8.977, 4.655, 18.114], [1.977, 1.597, 20.541], [5.23, 6.636, 15.195], [8.975, 3.069, 21.938], [8.931, 8.227, 18.357], [8.854, 4.344, 16.133], [6.924, 0.663, 18.594], [5.55, 9.552, 18.306], [4.069, 8.21, 18.559], [1.975, 3.068, 21.934], [7.234, 9.616, 22.31], [0.344, 8.216, 18.681], [0.312, 3.145, 17.886], [3.73, 7.176, 22.357], [5.042, 1.594, 16.405], [4.192, 0.653, 18.75], [2.158, 8.555, 18.102], [8.768, 1.108, 17.346], [3.962, 0.116, 15.567], [0.227, 1.922, 22.358], [3.729, 5.733, 20.832], [8.98, 6.847, 20.546], [8.848, 6.202, 15.113], [3.809, 3.493, 15.629], [8.978, 1.6, 20.545], [1.913, 4.566, 18.232], [8.944, 6.65, 17.082], [3.733, 9.619, 22.308], [0.232, 7.174, 22.361], [3.105, 2.843, 17.869], [5.413, 2.317, 18.306], [5.486, 9.567, 20.352], [5.479, 1.596, 20.548], [7.292, 5.495, 18.76], [8.982, 8.32, 21.935], [7.228, 5.732, 20.835], [0.221, 5.551, 18.747], [4.795, 9.979, 13.966], [3.728, 0.483, 20.831], [7.218, 4.365, 22.311], [1.985, 9.568, 20.347], [3.558, 5.582, 18.743], [5.475, 3.071, 21.936], [6.868, 8.113, 18.484], [10.579, 0.621, 18.696], [1.486, 1.501, 17.699], [8.969, 4.319, 20.353], [7.232, 7.173, 22.362], [1.975, 4.318, 20.351], [5.936, 8.342, 14.526], [0.22, 4.365, 22.308], [3.724, 4.368, 22.308], [3.374, 4.835, 14.076], [2.128, 6.323, 14.888], [8.002, 1.577, 15.593], [5.409, 6.355, 17.732], [2.434, 10.242, 17.022], [7.467, 4.96, 14.206], [2.304, 4.757, 16.276], [1.9, 10.117, 14.39], [5.251, 9.224, 16.317], [0.213, 6.225, 14.487], [5.437, 5.278, 13.299], [7.11, 3.312, 15.639]]}, "notes_on_the_results": {"known_limit": "Where our DFT code holds a lanthanide's 4f shell in the core, it uses pslibrary's PAW files with an added f projector. That projector was set by agreement with VASP, so a repeat in VASP isn't wholly independent. "}, "run_times": ["melt and quench of 2 cells with the learned potential PET-MAD, 64 runs (155 atoms): 2,363 to 4,359 s each on 4 vCPUs (AMD EPYC, Intel Xeon).", "r²SCAN relaxation in our DFT code, 127 runs (155 atoms): 109 to 729 s each on 16 vCPUs (AMD EPYC, Intel Xeon).", "HSE06 single point in our DFT code, 4 runs (155 atoms): 402 to 594 s each on 16 vCPUs (AMD EPYC)."]}